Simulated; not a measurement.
{"material": "Ga(010) on WSi₂(110) (molybdenum disilicide structure)", "family": "metal films on silicides and a germanide", "design": {"metal": "Ga(010)", "substrate": "WSi2(110)"}, "interface": "Ga(010) on WSi₂(110) (molybdenum disilicide structure)", "metal_structure": "α-gallium", "model": "A clean film on a clean face, at 0 K. It is strained to a common cell with at least six of its atoms to a layer, and never to a smaller one or a multiple of that, even where the two lattices match, so it usually meets the face at many different sites. The work of adhesion is the work to part them, or twice the metal's surface energy if that is less. The contact angle follows from it by the Young–Dupré equation.", "method": "r²SCAN+rVV10 with PAW at 450 eV, in the DFT code. The learned potential PET-MAD searched for the face's reconstruction and the film's placing, and DFT relaxed the lowest that it found, with the ceramic's lower half held and the film's outer layers rigid. There is no dipole correction. Each material's crystal and surface energy, and an insulator's band edges, were calculated once beforehand, and aren't among this design's timed runs.", "check_against_measurements": {"summary": "No measurement of wetting was found for these crystals, so the values are unchecked. On insulating oxides and halides, the same method's changes were 0.73 J/m² off, against 0.84 for predicting none.", "properties": {}}, "known_limit": "The work to part is the strained film's, while the metal's surface energy is the unstrained one. The contact angle, the cap on the work of adhesion and any interface energy therefore mix the two, and may be biased where the strain changes the film's area by over 5%, as it does in this cell. The size of that bias wasn't calculated.", "caution": "Some of these results are doubtful; see the notes after them.", "work_of_adhesion_J_per_m2": 2.38, "work_to_part_J_per_m2": 2.38, "work_to_part_before_sides_relax_J_per_m2": 2.61, "work_to_part_by_PET_MAD_J_per_m2": 2.19, "contact_angle_degrees": 37, "metal_surface_energy_J_per_m2": 1.32, "ceramic_surface_energy_mean_of_both_faces_J_per_m2": 2.69, "first_layer_above_highest_ceramic_atom_angstrom": 2.22, "first_layer_to_nearest_ceramic_atom": {"Ga–W": {"least_angstrom": 2.61, "mean_angstrom": 2.73}, "Ga–Si": {"least_angstrom": 2.6, "mean_angstrom": 2.69}}, "in_the_top_angstrom_of_a_cell_of_the_bare_face": "2 Si and 1 W", "area_angstrom2": 106.0, "film_principal_strains": [0.0415, 0.0162], "angle_as_laid_between_film_shortest_in_plane_bond_and_face_shortest_repeat_degrees": 25.6, "k_mesh": [6, 1, 1], "crystals": ["WSi₂ is indexed in I4/mmm, with a = 3.205 Å, c = 7.796 Å, as DFT relaxed it. It started from the Crystallography Open Database's entry 1532195, which PET-MAD relaxed first.", "Ga is indexed in Cmce, with a = 4.461 Å, b = 7.564 Å, c = 4.491 Å, as DFT relaxed it."], "structure_relaxed_by_PET_MAD": {"cell_angstrom": [[-2.279, 3.919, 0.0], [-20.217, -11.756, 0.0], [0.0, 0.0, 29.207]], "elements": ["W", "W", "W", "W", "W", "W", "Si", "Si", "Si", "Si", "Si", "Si", "Si", "Si", "Si", "Si", "Si", "Si", "W", "W", "W", "W", "W", "W", "Si", "Si", "Si", "Si", "Si", "Si", "Si", "Si", "Si", "Si", "Si", "Si", "W", "W", "W", "W", "W", "W", "Si", "Si", "Si", "Si", "Si", "Si", "Si", "Si", "Si", "Si", "Si", "Si", "W", "W", "W", "W", "W", "W", "Si", "Si", "Si", "Si", "Si", "Si", "Si", "Si", "Si", "Si", "Si", "Si", "Ga", "Ga", "Ga", "Ga", "Ga", "Ga", "Ga", "Ga", "Ga", "Ga", "Ga", "Ga", "Ga", "Ga", "Ga", "Ga", "Ga", "Ga", "Ga", "Ga", "Ga", "Ga", "Ga", "Ga", "Ga", "Ga", "Ga", "Ga", "Ga", "Ga", "Ga", "Ga", "Ga", "Ga", "Ga", "Ga", "Ga", "Ga", "Ga", "Ga", "Ga", "Ga", "Ga", "Ga", "Ga", "Ga", "Ga", "Ga", "Ga", "Ga", "Ga", "Ga", "Ga", "Ga", "Ga", "Ga", "Ga", "Ga", "Ga", "Ga"], "positions_angstrom": [[-14.617, -5.879, 5.678], [-12.387, -1.961, 5.678], [-7.878, -1.961, 5.678], [-5.648, 1.958, 5.678], [-1.139, 1.958, 5.678], [-19.126, -5.879, 5.678], [-12.336, -4.553, 5.501], [-10.106, -0.634, 5.501], [-5.597, -0.634, 5.501], [-3.366, 3.285, 5.501], [-19.075, -8.472, 5.501], [-16.844, -4.553, 5.501], [-16.899, -7.206, 5.5], [-14.669, -3.287, 5.5], [-10.16, -3.287, 5.5], [-7.93, 0.632, 5.5], [-3.421, 0.632, 5.5], [-21.408, -7.206, 5.5], [-17.987, -7.838, 7.82], [-13.478, -7.838, 7.82], [-11.248, -3.919, 7.82], [-6.739, -3.919, 7.82], [-4.509, -0.0, 7.82], [0.0, 0.0, 7.82], [-15.731, -6.526, 7.82], [-11.222, -6.526, 7.82], [-8.992, -2.607, 7.82], [-4.483, -2.607, 7.82], [-2.253, 1.312, 7.82], [-17.961, -10.444, 7.82], [-13.504, -5.231, 7.82], [-8.995, -5.231, 7.82], [-6.765, -1.312, 7.82], [-2.256, -1.312, 7.82], [-20.243, -9.15, 7.82], [-15.734, -9.15, 7.82], [-14.619, -5.877, 10.065], [-10.109, -5.88, 10.053], [-7.879, -1.958, 10.074], [-3.37, -1.96, 10.073], [-1.138, 1.956, 10.047], [-16.845, -9.798, 10.068], [-12.365, -4.572, 10.077], [-7.858, -4.57, 10.073], [-5.626, -0.65, 10.075], [-1.113, -0.652, 10.068], [-19.099, -8.49, 10.062], [-14.599, -8.49, 10.078], [-16.866, -7.188, 10.082], [-12.363, -7.192, 10.058], [-10.134, -3.275, 10.075], [-5.622, -3.27, 10.078], [-3.39, 0.647, 10.074], [-19.096, -11.112, 10.076], [-17.987, -7.86, 12.315], [-15.756, -3.918, 12.304], [-11.26, -3.914, 12.267], [-9.024, -0.012, 12.308], [-4.496, -0.002, 12.305], [-2.28, 3.924, 12.257], [-15.716, -6.532, 12.361], [-13.518, -2.602, 12.299], [-9.021, -2.609, 12.344], [-6.757, 1.286, 12.353], [-2.249, 1.324, 12.336], [-20.245, -6.533, 12.351], [-13.519, -5.209, 12.35], [-11.288, -1.305, 12.341], [-6.744, -1.328, 12.353], [-4.518, 2.629, 12.341], [-20.245, -9.141, 12.301], [-18.001, -5.262, 12.361], [-36.372, -16.558, 14.748], [-32.292, -14.602, 14.594], [-28.268, -12.456, 14.703], [-24.237, -10.372, 14.703], [-39.702, -19.818, 14.685], [-39.357, -16.056, 14.712], [-35.132, -14.241, 14.653], [-30.648, -11.456, 14.71], [-26.845, -9.013, 14.702], [-43.207, -18.388, 14.591], [-33.914, -16.222, 16.067], [-30.135, -13.813, 16.092], [-26.366, -11.221, 16.143], [-22.116, -8.819, 15.979], [-38.243, -17.982, 16.097], [-37.598, -14.593, 16.127], [-32.994, -12.499, 15.994], [-28.862, -10.053, 16.138], [-24.727, -8.091, 16.086], [-40.946, -17.955, 16.083], [-37.508, -15.314, 18.501], [-33.464, -12.962, 18.501], [-29.421, -10.611, 18.501], [-25.378, -8.26, 18.501], [-41.551, -17.665, 18.501], [-37.703, -18.049, 18.501], [-33.659, -15.698, 18.501], [-29.616, -13.346, 18.501], [-25.572, -10.995, 18.501], [-41.746, -20.4, 18.501], [-35.486, -14.138, 19.926], [-31.443, -11.787, 19.926], [-27.399, -9.436, 19.926], [-23.356, -7.084, 19.926], [-39.53, -16.489, 19.926], [-35.681, -16.873, 19.926], [-31.638, -14.522, 19.926], [-27.594, -12.171, 19.926], [-23.551, -9.82, 19.926], [-39.724, -19.225, 19.926], [-36.368, -17.273, 22.283], [-32.325, -14.922, 22.283], [-28.282, -12.571, 22.283], [-24.238, -10.219, 22.283], [-40.412, -19.624, 22.283], [-38.842, -16.09, 22.283], [-34.799, -13.738, 22.283], [-30.755, -11.387, 22.283], [-26.712, -9.036, 22.283], [-42.885, -18.441, 22.283], [-34.347, -16.098, 23.707], [-30.303, -13.746, 23.707], [-26.26, -11.395, 23.707], [-22.217, -9.044, 23.707], [-38.39, -18.449, 23.707], [-36.82, -14.914, 23.707], [-32.777, -12.563, 23.707], [-28.734, -10.212, 23.707], [-24.69, -7.86, 23.707], [-40.864, -17.265, 23.707]]}, "structure_relaxed_by_DFT": {"cell_angstrom": [[-2.279, 3.919, 0.0], [-20.217, -11.756, 0.0], [0.0, 0.0, 29.207]], "elements": ["W", "W", "W", "W", "W", "W", "Si", "Si", "Si", "Si", "Si", "Si", "Si", "Si", "Si", "Si", "Si", "Si", "W", "W", "W", "W", "W", "W", "Si", "Si", "Si", "Si", "Si", "Si", "Si", "Si", "Si", "Si", "Si", "Si", "W", "W", "W", "W", "W", "W", "Si", "Si", "Si", "Si", "Si", "Si", "Si", "Si", "Si", "Si", "Si", "Si", "W", "W", "W", "W", "W", "W", "Si", "Si", "Si", "Si", "Si", "Si", "Si", "Si", "Si", "Si", "Si", "Si", "Ga", "Ga", "Ga", "Ga", "Ga", "Ga", "Ga", "Ga", "Ga", "Ga", "Ga", "Ga", "Ga", "Ga", "Ga", "Ga", "Ga", "Ga", "Ga", "Ga", "Ga", "Ga", "Ga", "Ga", "Ga", "Ga", "Ga", "Ga", "Ga", "Ga", "Ga", "Ga", "Ga", "Ga", "Ga", "Ga", "Ga", "Ga", "Ga", "Ga", "Ga", "Ga", "Ga", "Ga", "Ga", "Ga", "Ga", "Ga", "Ga", "Ga", "Ga", "Ga", "Ga", "Ga", "Ga", "Ga", "Ga", "Ga", "Ga", "Ga"], "positions_angstrom": [[-14.617, -5.879, 5.678], [-12.387, -1.961, 5.678], [-7.878, -1.961, 5.678], [-5.648, 1.958, 5.678], [-1.139, 1.958, 5.678], [-19.126, -5.879, 5.678], [-12.336, -4.553, 5.501], [-10.106, -0.634, 5.501], [-5.597, -0.634, 5.501], [-3.366, 3.285, 5.501], [-19.075, -8.472, 5.501], [-16.844, -4.553, 5.501], [-16.899, -7.206, 5.5], [-14.669, -3.287, 5.5], [-10.16, -3.287, 5.5], [-7.93, 0.632, 5.5], [-3.421, 0.632, 5.5], [-21.408, -7.206, 5.5], [-17.987, -7.838, 7.82], [-13.478, -7.838, 7.82], [-11.248, -3.919, 7.82], [-6.739, -3.919, 7.82], [-4.509, 0.0, 7.82], [0.0, 0.0, 7.82], [-15.731, -6.526, 7.82], [-11.222, -6.526, 7.82], [-8.992, -2.607, 7.82], [-4.483, -2.607, 7.82], [-2.253, 1.312, 7.82], [-17.961, -10.444, 7.82], [-13.504, -5.231, 7.82], [-8.995, -5.231, 7.82], [-6.765, -1.312, 7.82], [-2.256, -1.312, 7.82], [-20.243, -9.15, 7.82], [-15.734, -9.15, 7.82], [-14.612, -5.883, 10.077], [-10.1, -5.894, 10.072], [-7.881, -1.962, 10.082], [-3.368, -1.96, 10.08], [-1.13, 1.941, 10.064], [-16.844, -9.808, 10.082], [-12.363, -4.583, 10.106], [-7.858, -4.58, 10.091], [-5.635, -0.651, 10.094], [-1.114, -0.664, 10.093], [-19.097, -8.503, 10.09], [-14.603, -8.495, 10.103], [-16.859, -7.189, 10.107], [-12.354, -7.196, 10.08], [-10.123, -3.281, 10.101], [-5.617, -3.262, 10.096], [-3.381, 0.645, 10.093], [-19.088, -11.118, 10.098], [-17.978, -7.864, 12.302], [-15.756, -3.928, 12.29], [-11.241, -3.93, 12.274], [-9.017, -0.007, 12.282], [-4.502, -0.005, 12.282], [-2.274, 3.9, 12.258], [-15.71, -6.536, 12.385], [-13.519, -2.629, 12.32], [-9.012, -2.606, 12.385], [-6.752, 1.287, 12.378], [-2.255, 1.303, 12.36], [-20.245, -6.543, 12.394], [-13.523, -5.216, 12.408], [-11.26, -1.31, 12.358], [-6.747, -1.331, 12.377], [-4.524, 2.624, 12.377], [-20.227, -9.155, 12.329], [-17.998, -5.276, 12.411], [-36.412, -16.527, 14.725], [-32.328, -14.333, 14.502], [-28.272, -12.418, 14.662], [-24.186, -10.347, 14.64], [-39.746, -19.767, 14.626], [-39.388, -16.103, 14.685], [-35.15, -14.242, 14.598], [-30.695, -11.476, 14.656], [-26.84, -9.0, 14.662], [-43.352, -18.269, 14.515], [-33.861, -16.198, 15.999], [-30.089, -13.78, 16.033], [-26.362, -11.162, 16.09], [-22.129, -8.657, 15.913], [-38.231, -17.981, 16.057], [-37.705, -14.538, 16.095], [-33.239, -12.351, 15.908], [-28.908, -9.996, 16.086], [-24.735, -8.113, 16.031], [-40.978, -17.935, 16.025], [-37.515, -15.289, 18.448], [-33.471, -12.938, 18.448], [-29.428, -10.587, 18.448], [-25.384, -8.235, 18.448], [-41.558, -17.64, 18.448], [-37.709, -18.024, 18.448], [-33.666, -15.673, 18.448], [-29.623, -13.322, 18.448], [-25.579, -10.971, 18.448], [-41.753, -20.376, 18.448], [-35.493, -14.114, 19.873], [-31.45, -11.762, 19.873], [-27.406, -9.411, 19.873], [-23.363, -7.06, 19.873], [-39.536, -16.465, 19.873], [-35.688, -16.849, 19.873], [-31.644, -14.498, 19.873], [-27.601, -12.146, 19.873], [-23.558, -9.795, 19.873], [-39.731, -19.2, 19.873], [-36.375, -17.249, 22.23], [-32.332, -14.897, 22.23], [-28.288, -12.546, 22.23], [-24.245, -10.195, 22.23], [-40.418, -19.6, 22.23], [-38.849, -16.065, 22.23], [-34.805, -13.714, 22.23], [-30.762, -11.362, 22.23], [-26.719, -9.011, 22.23], [-42.892, -18.416, 22.23], [-34.354, -16.073, 23.655], [-30.31, -13.722, 23.655], [-26.267, -11.37, 23.655], [-22.223, -9.019, 23.655], [-38.397, -18.424, 23.655], [-36.827, -14.889, 23.655], [-32.784, -12.538, 23.655], [-28.74, -10.187, 23.655], [-24.697, -7.836, 23.655], [-40.87, -17.241, 23.655]]}, "notes_on_the_results": {"warnings": ["Ga(010) is a costly face of α-Ga (1.32 J/m², against 0.75 for (100) by the same method), so it overstates how strongly gallium can hold."]}, "run_times": ["search of a film's placings with PET-MAD (132 atoms): 117 s on 16 vCPUs (Intel Xeon).", "r²SCAN+rVV10 relaxation of a slab, 5 runs (60 to 132 atoms): 62 to 602 s each on 16 vCPUs (AMD EPYC, Intel Xeon)."]}